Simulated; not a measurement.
{"formula": "ScAu8Zn2", "space_group": "C2/m", "property": "Mössbauer parameters", "of": {"nucleus": "197Au"}, "method": {"name": "r²SCAN", "program": "dft", "known_error": "Those of linear gold(I) were 11 to 38% too small, and those of square-planar gold(III) up to 1.9 mm/s off, most of all where the measured one is near zero."}, "notes": ["Spin–orbit coupling is left out, which can move the gradients at and beside Au. In our tests it moved some heavy elements' by next to nothing, and Bi's in Bi₂Se₃ by over half."], "values": {"sites": {"Au1": {"isomer_shift_mm_per_s": null, "quadrupole_splitting_mm_per_s": 0.98, "Vzz_1e21_V_per_m2": 8.74, "asymmetry": 0.58, "Vzz_axis": "at 54° to its shortest bond (to Zn)"}, "Au2": {"isomer_shift_mm_per_s": null, "quadrupole_splitting_mm_per_s": 0.65, "Vzz_1e21_V_per_m2": 5.85, "asymmetry": 0.51, "Vzz_axis": "along its bonds to Au and Sc"}, "Au3": {"isomer_shift_mm_per_s": null, "quadrupole_splitting_mm_per_s": 1.59, "Vzz_1e21_V_per_m2": 14.0, "asymmetry": 0.68, "Vzz_axis": "at 51° to its shortest bond (to Zn)"}, "Au4": {"isomer_shift_mm_per_s": null, "quadrupole_splitting_mm_per_s": -0.74, "Vzz_1e21_V_per_m2": -6.6, "asymmetry": 0.58, "Vzz_axis": "at 37° to its shortest bond (to Zn)"}}}, "structure": {"cell": {"a": 14.612, "b": 4.031, "c": 6.726, "beta": 108.98}, "sites": [["Sc", "2a", 0, 0, 0], ["Au", "4i", 0.1067, 0, 0.4609], ["Au", "4i", 0.178, 0, 0.9167], ["Au", "4i", 0.3538, 0, 0.7942], ["Au", "4i", 0.4594, 0, 0.2718], ["Zn", "4i", 0.2802, 0, 0.3411]], "relaxed_in": "r²SCAN", "starting_structure": "a calculated one from the Alexandria database"}, "ground_state": {"method": "r²SCAN", "program": "dft", "energy_above_hull_meV_per_atom": 17, "magnetic_order": "none"}, "notes_on_the_results": {"notes": ["The parameters are for atoms at rest. Velocities are for the γ ray of 77.3 keV. The splitting has the sign of eQVzz, for the ground level's tabulated quadrupole moment Q of +547 mb (Stone, IAEA, INDC(NDS)-0833, 2021). A site's number counts its element's sites in the structure's order.", "At Au1 the isomer shift comes out as +1.08 mm/s.", "At Au2 the isomer shift comes out as +1.03 mm/s.", "At Au3 the isomer shift comes out as +1.67 mm/s.", "At Au4 the isomer shift comes out as +1.44 mm/s.", "By Löwdin's projections in the DFT code, Au1's d orbitals hold 9.76 electrons, and dxy + dx²−y² − (dxz + dyz)/2 − dz² is −0.02, with z along the axis of Vzz; Au3's d orbitals hold 9.73 electrons, and dxy + dx²−y² − (dxz + dyz)/2 − dz² is −0.01, with z along the axis of Vzz; Au4's d orbitals hold 9.72 electrons, and dxy + dx²−y² − (dxz + dyz)/2 − dz² is −0.01, with z along the axis of Vzz. These counts move charge from anions to cations, so they compare only between sites with like neighbours, and to about 0.03 electron. A positive imbalance makes Vzz more positive, but uneven p orbitals, which aren't counted, often outweigh it.", "The isomer shift is against a source in Pt, from the density at the nucleus by a straight line that is fitted to the measured shifts of 12 sites. It misses those by nearly a fifth of their range, so the shift isn't given as a value."]}, "run_times": {"this_property": ["r²SCAN single point with electric field gradients (11 atoms, 1,024 k-points): 69 s on 16 vCPUs (Intel Xeon).", "r²SCAN single point with electric field gradients on a coarser k-mesh as a check (11 atoms, 512 k-points): 51 s on 4 vCPUs (Intel Xeon).", "r²SCAN single point (11 atoms, 512 k-points): 23 s on 16 vCPUs (AMD EPYC).", "Together these used 28 vCPU-minutes."]}}